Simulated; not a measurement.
{"formula": "LaRh2As2", "space_group": "P4/nmm", "property": "Bader charges", "method": {"name": "r²SCAN, with Bader's analysis of the density", "program": "our DFT code", "known_error": "In our tests on over 100 crystals, our DFT code's and VASP's mean charges of an element differed by 0.01 e in the median, and by about 0.3 e at most, in perchlorates, where our DFT code's match a calculation with all the electrons."}, "notes": ["Sites are numbered by element in the order of the structure's list, and are given only where an element's atoms differ by 0.05 e or more.", "A Bader charge is not an oxidation state: in a salt it's usually smaller, and in an alloy it also counts how the atoms share the space.", "Our own script averages the atoms' charges, and gives any maximum of the density on a bond between two like atoms of a non-metal or metalloid to those atoms.", "Electrons between the atoms, as in an electride, count as an atom's unless the density has a maximum there."], "caution": "The crystal's structure or ground state is in some doubt; see the notes after the results.", "values": {"mean_charges_e": {"La": 1.6, "Rh": -0.48, "As": -0.32}, "charges_of_unlike_sites_e": {"Rh1": -0.39, "Rh2": -0.57, "As1": -0.24, "As2": -0.39}, "mean_basin_volumes_Å3": {"La": 20.7, "Rh": 18.4, "As": 17.9}}, "structure": {"origin_choice": 2, "cell": {"a": 4.348, "c": 9.859}, "sites": [["La", "2c", 0.25, 0.25, 0.2553], ["Rh", "2a", 0.75, 0.25, 0], ["Rh", "2c", 0.25, 0.25, 0.6156], ["As", "2b", 0.75, 0.25, 0.5], ["As", "2c", 0.25, 0.25, 0.8662]], "relaxed_in": "r²SCAN", "starting_structure": "a calculated one from the Materials Project"}, "ground_state": {"method": "r²SCAN", "program": "our DFT code", "energy_above_hull_meV_per_atom": 0, "magnetic_order": "antiferromagnetic", "kind_of_order_is_decided_in_this_method": false}, "notes_on_the_results": {"notes": ["The remaining notes are on the crystal's structure and ground state.", "The magnetic order is undecided, since the lowest states are too close to rank with confidence. DFT often gives a metal weak moments that the real one lacks, so this one's may not be real.", "The ground state leaves out spin–orbit coupling, which is strong on Rh, and can change or remove the moments, and with them the order and any gap."]}, "run_times": {"this_property": ["Our DFT code, r²SCAN single point with Bader charges (20 atoms, 256 k-points, spin-polarised): 49 s on 16 vCPUs (AMD EPYC)."]}}